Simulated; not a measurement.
{"material": "amorphous C₅₀Si₅₀ at 2.487 g/cm³", "family": "covalent amorphous films", "design": {"base": "Si", "second": "C", "second_percent": 50, "third": null, "third_percent": 0, "fourth": null, "fourth_percent": 0, "packing": 96}, "nominal_atomic_percent": {"C": 50.0, "Si": 50.0}, "method": "One cell of this glass, which learned potentials quenched from the melt and DFT then relaxed. One cell's values scatter about the glass's. Springs hindered gas molecules from forming while it was hot, and where there is Si they also hinder any O from bonding to C or H. The density is an input. So fast a quench leaves far more dangling bonds than a real film has, and the composition may really crystallise or unmix. VASP then calculated the cells in r²SCAN+rVV10 at one k-point, without spin. A cell counts as relaxed if no force is over 0.15 eV/Å. A learned potential proposes how the ions follow a strain or a field, and directions in which it slides are pinned. That can leave one cell's modulus a fifth too high. The moduli are Voigt's averages, an upper bound. Neighbours are counted within 0.4 Å of the sum of their covalent radii but not across four-membered rings, and their means are over the atoms other than hydrogen. The mean bond length averages each kind of bond's median, and leaves out bonds to hydrogen. The formation energy is from the elements' crystals and molecules, whose runs had their own cutoff and k-meshes, with no correction. The electrons' responses are plain r²SCAN's. The spectrum is of independent electrons on a finer mesh, with the empty bands raised by HSE06's shift. The index is at 633 nm, from ε∞ in a finite field, with that spectrum's dispersion. A defect's absorption can pull a cell's index below √ε∞.", "check_against_measurements": {"summary": "Against measurements on deposited films, at their measured densities, this method's mean error, and its root-mean-square error in a change, were: Young's modulus 15% high and 31% (9 cases, and 4 with no value); index 31% high and 76% (10 cases, and 7 with no value); dielectric constant κ 4% low and 23% (13 cases, and 1 with no value). Over amorphous materials of all sorts, they were 1% high and 2% for 50 bond lengths, and 1% high and 13% for 53 coordination numbers. The index did no better than predicting no change. No formation energy or thermal conductivity was compared.", "properties": {"Young's modulus": {"bar": "missed, with an error in a change of 31%, against a bar of 22% and 143% for predicting no change", "least_change_taken_as_resolved": "37%"}, "dielectric constant κ": {"bar": "missed, with an error in a change of 23%, against a bar of 15% and 40% for predicting no change", "least_change_taken_as_resolved": "27%"}, "mean bond length": {"bar": "missed, with an error in a change of 2.7% among films, against a bar of 2% and 22% for predicting no change", "least_change_taken_as_resolved": "4%"}, "mean coordination number": {"bar": "missed, with an error in a change of 13% (15% among films), against a bar of 10% and 69% for predicting no change", "least_change_taken_as_resolved": "17%"}}, "failed": {"refractive index": "an error in a change of 76%, against a bar of 3.5% and 18% for predicting no change"}}, "atoms_in_the_cell": {"C": 50, "Si": 50}, "density_g_per_cm3": 2.487, "youngs_modulus_gpa": 220.537, "mean_coordination": 3.88, "mean_bond_length_angstrom": 1.931, "formation_energy_ev_per_atom": 0.268, "pressure_gpa": -10.549, "bulk_modulus_gpa": 97.931, "shear_modulus_gpa": 98.045, "failures": [], "structure_from_the_learned_potential": {"cubic_cell_side_angstrom": 11.021, "positions_angstrom": {"C": [[2.672, 6.254, 9.611], [3.82, 4.044, 3.588], [5.084, 1.837, 6.722], [8.111, 1.709, 6.757], [7.641, 9.971, 4.928], [2.461, 6.845, 4.553], [3.236, 3.272, 0.48], [9.322, 6.835, 5.851], [10.218, 3.0, 9.433], [3.7, 0.238, 1.058], [9.463, 0.058, 9.365], [5.385, 8.332, 2.907], [8.005, 8.241, 1.059], [2.294, 9.203, 2.046], [5.329, 4.08, 9.483], [2.482, 3.191, 8.532], [9.525, 9.918, 6.635], [5.874, 6.957, 8.64], [2.529, 1.919, 5.632], [0.492, 5.294, 7.51], [7.31, 5.672, 0.349], [0.461, 4.817, 10.951], [0.012, 8.286, 8.548], [10.77, 2.448, 6.762], [10.414, 10.665, 1.494], [1.038, 4.141, 4.239], [4.211, 10.561, 4.328], [2.614, 7.894, 5.18], [6.714, 10.199, 8.054], [6.548, 4.557, 6.165], [4.516, 8.069, 0.445], [7.637, 6.432, 3.742], [6.489, 10.406, 0.167], [10.073, 8.823, 3.404], [5.467, 8.274, 5.71], [10.365, 2.773, 2.033], [3.784, 10.408, 7.042], [1.096, 0.328, 7.966], [2.816, 9.132, 9.647], [8.237, 8.347, 10.502], [2.259, 6.061, 1.798], [0.954, 1.518, 10.8], [3.863, 4.827, 6.816], [9.292, 6.193, 9.053], [10.01, 5.909, 2.507], [10.449, 0.83, 4.546], [9.417, 3.999, 4.913], [4.256, 0.944, 9.395], [0.244, 7.827, 0.318], [1.902, 1.338, 2.771]], "Si": [[10.549, 0.374, 10.857], [8.399, 8.428, 6.234], [7.683, 10.081, 9.798], [9.588, 10.195, 4.729], [0.441, 9.065, 1.832], [4.828, 5.0, 5.112], [9.919, 7.752, 9.996], [2.383, 1.641, 0.963], [2.324, 5.323, 3.514], [9.465, 2.208, 5.482], [3.241, 9.533, 0.394], [5.864, 9.535, 4.315], [10.629, 10.085, 8.119], [3.85, 9.135, 5.703], [2.317, 5.093, 8.048], [5.998, 4.538, 0.116], [6.616, 2.761, 6.561], [9.502, 1.881, 8.19], [4.477, 3.807, 1.778], [5.201, 0.317, 7.919], [9.514, 7.112, 3.941], [2.326, 5.02, 0.152], [5.061, 0.356, 10.94], [10.807, 3.08, 0.302], [5.441, 5.149, 7.941], [10.54, 4.808, 9.235], [2.777, 10.635, 8.546], [3.521, 7.701, 2.031], [7.859, 10.841, 6.652], [0.999, 2.061, 8.991], [4.178, 7.488, 9.731], [8.139, 5.316, 5.266], [3.466, 2.965, 6.935], [3.915, 0.707, 5.711], [3.932, 2.873, 9.719], [3.096, 10.805, 2.797], [6.389, 8.337, 7.35], [7.561, 6.658, 9.818], [10.356, 4.161, 3.241], [0.053, 4.151, 5.992], [10.979, 1.188, 2.75], [1.459, 7.86, 9.74], [10.348, 6.774, 7.506], [6.133, 8.771, 1.183], [0.887, 1.169, 6.202], [0.359, 6.208, 1.237], [2.328, 2.754, 3.991], [8.129, 6.37, 1.846], [5.874, 7.02, 4.202], [9.009, 9.511, 2.043]]}}, "structure_relaxed_by_dft": {"cubic_cell_side_angstrom": 11.021, "positions_angstrom": {"C": [[2.664, 6.248, 9.619], [3.847, 4.0, 3.586], [5.077, 1.845, 6.729], [8.1, 1.715, 6.743], [7.646, 9.954, 4.949], [2.481, 6.815, 4.586], [3.221, 3.274, 0.438], [9.291, 6.845, 5.85], [10.172, 3.027, 9.443], [3.66, 0.214, 1.037], [9.442, 0.088, 9.354], [5.383, 8.307, 2.909], [8.009, 8.225, 1.056], [2.299, 9.18, 2.063], [5.317, 4.086, 9.454], [2.465, 3.197, 8.513], [9.522, 9.919, 6.633], [5.861, 6.955, 8.632], [2.517, 1.901, 5.634], [0.483, 5.292, 7.509], [7.315, 5.653, 0.32], [0.462, 4.826, 10.942], [0.023, 8.288, 8.539], [10.774, 2.447, 6.803], [10.417, 10.679, 1.479], [1.046, 4.143, 4.247], [4.202, 10.55, 4.334], [2.608, 7.871, 5.221], [6.71, 10.208, 8.077], [6.531, 4.571, 6.134], [4.526, 8.06, 0.443], [7.64, 6.428, 3.724], [6.493, 10.431, 0.231], [10.054, 8.836, 3.398], [5.475, 8.259, 5.703], [10.362, 2.785, 2.036], [3.79, 10.407, 7.058], [1.099, 0.334, 7.968], [2.826, 9.116, 9.638], [8.226, 8.365, 10.486], [2.285, 6.061, 1.797], [0.922, 1.551, 10.78], [3.847, 4.83, 6.798], [9.281, 6.212, 9.026], [10.014, 5.915, 2.502], [10.472, 0.829, 4.556], [9.423, 3.999, 4.924], [4.274, 0.957, 9.443], [0.247, 7.835, 0.313], [1.901, 1.336, 2.762]], "Si": [[10.517, 0.419, 10.845], [8.373, 8.441, 6.228], [7.666, 10.11, 9.827], [9.59, 10.198, 4.734], [0.462, 9.066, 1.817], [4.814, 4.97, 5.082], [9.916, 7.759, 9.988], [2.375, 1.641, 0.937], [2.368, 5.294, 3.51], [9.481, 2.207, 5.498], [3.26, 9.544, 0.381], [5.845, 9.536, 4.312], [10.635, 10.093, 8.123], [3.843, 9.13, 5.727], [2.312, 5.088, 8.053], [5.956, 4.557, 0.106], [6.598, 2.775, 6.549], [9.494, 1.909, 8.187], [4.636, 3.511, 1.729], [5.193, 0.328, 7.955], [9.478, 7.114, 3.92], [2.349, 4.992, 0.152], [5.137, 0.565, 0.073], [10.798, 3.102, 0.302], [5.421, 5.141, 7.925], [10.534, 4.824, 9.238], [2.788, 10.648, 8.578], [3.525, 7.69, 2.018], [7.851, 10.848, 6.665], [0.978, 2.082, 8.955], [4.172, 7.484, 9.722], [8.132, 5.309, 5.255], [3.451, 2.962, 6.924], [3.916, 0.705, 5.725], [3.921, 2.869, 9.702], [3.084, 10.804, 2.784], [6.365, 8.349, 7.374], [7.55, 6.658, 9.802], [10.369, 4.168, 3.255], [0.059, 4.15, 5.992], [11.0, 1.203, 2.75], [1.462, 7.85, 9.745], [10.341, 6.784, 7.503], [6.125, 8.763, 1.184], [0.877, 1.167, 6.191], [0.375, 6.209, 1.236], [2.348, 2.742, 3.994], [8.129, 6.348, 1.814], [5.876, 7.009, 4.21], [9.039, 9.481, 1.977]]}}, "run_times": ["melt and quenches on learned NEPs in LAMMPS, and an anneal on PET-MAD-S 1.6, 6 runs (100 atoms): 4,164 to 5,352 s each on 4 vCPUs (AMD EPYC).", "r²SCAN+rVV10 relaxation in VASP, 6 runs (100 atoms): 323 to 909 s each on 16 vCPUs (AMD EPYC, Intel Xeon).", "r²SCAN response to a field in VASP, 3 runs (100 atoms): 794 to 1,413 s each on 16 vCPUs (AMD EPYC, Intel Xeon).", "r²SCAN+rVV10 force constants in VASP, 2 runs (100 atoms): 594 to 780 s each on 16 vCPUs (AMD EPYC).", "r²SCAN+rVV10 elastic constants in VASP, 6 runs (100 atoms): 585 to 999 s each on 16 vCPUs (AMD EPYC, Intel Xeon).", "HSE06 levels in VASP, 4 runs (100 atoms): 76 to 119 s each on 16 vCPUs (AMD EPYC, Intel Xeon).", "r²SCAN optical spectrum in VASP, 4 runs (100 atoms): 270 to 477 s each on 16 vCPUs (AMD EPYC, Intel Xeon).", "r²SCAN+rVV10 force constants in VASP, with no result: 424 s on 16 vCPUs (AMD EPYC).", "r²SCAN response to a field in VASP, with no result: 47 s on 16 vCPUs (Intel Xeon)."]}